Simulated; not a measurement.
{"fragment": "HfBr3", "formula": "HfBr3", "face": "HfSi(210)", "about": "Part of a network of reactions for the thermal atomic layer deposition of HfSi on itself. The slab was cut from the crystal at rev-vdW-DF2's lattice (a = 6.878, b = 3.778, c = 5.234 Å), and is 6.0 Å thick, with its lowest 42% of atoms held and Si outermost. In rev-vdW-DF2 it had the lowest surface energy of 39 endings of 9 low-index faces that aren't polar, each in its smallest cell, at chemical potentials midway between those of the film's equilibria with its two neighbouring solids. In rev-vdW-DF2's tests of this slab with Cl, CO and an adatom, a finer k-mesh than the energies' moved an energy of adsorption by up to 0.004 eV (0.2%), a wider cell (where the site was the same) by 0.009 eV (0.5%), and more held layers by 0.07 eV (4.1%), where the percentages are of those energies' mean size.", "method": "Plane-wave PAW DFT. rev-vdW-DF2 made the structures and vibrations, from starts that learned potentials proposed, and r²SCAN+rVV10, optB88-vdW and RPBE are single points on those structures. optB88-vdW is close kin to rev-vdW-DF2, so their agreement shows little, and RPBE has no dispersion, so it binds large fragments too weakly. A star marks what is adsorbed. Each fragment is alone in its cell on a clean face, where a film that grows is crowded and rough. Energies are electronic, with no zero-point energy unless they say so. The slab is Hf24Si24, with its lowest 20 atoms held, in a cell of 1.07 nm² by 22.5 Å, with a dipole correction. Its k-mesh is 2×2 shifted for structures and 3×3 for energies, which are extrapolated from a Gaussian smearing of 0.2 eV. Each energy had a search for lower electronic states. rev-vdW-DF2's also tested for a magnet, and the other methods have spin only where it found one. Free molecules and solids were relaxed in rev-vdW-DF2 too, in cells and meshes of their own, and each method has one cutoff for them and the slab. Atoms count as bonded within 1.22 times the sum of their covalent radii plus 0.1 Å, and hollows of different stacking aren't told apart. Wavenumbers are with the slab held still, so by the reduced mass the stretch of a bond to one of its atoms is too low, by up to about half where that atom is much the lighter.", "search": "The learned potential PET-MAD relaxed 112 starts, which were made by docking it at random sites. It then tried 64 changes to the lowest. Another learned potential relaxed 144 more starts. DFT relaxed 5 of the proposed structures.", "known_errors": ["Against 9 binding energies of H, O and small molecules on Ru, Rh and Ir, derived from measurements, the mean absolute error was 0.33 eV (29% of the mean size) in rev-vdW-DF2, 0.49 (43%) in r²SCAN+rVV10, 0.33 (29%) in optB88-vdW and 0.29 (25%) in RPBE. In rev-vdW-DF2, all of them were too strong. RPBE's error is mostly that of NH₃ and two alkanes, which it binds too weakly or not at all. In rev-vdW-DF2, 7 differences between them of over 0.2 eV (0.61 on average) were 25% off, and 100% had the right sign. So rev-vdW-DF2 missed our pass mark (0.2 eV and 25%, with differences under 50% off and 85% right in sign). Trends between faces are barely tested. No measured case had a halogen, a precursor or a large ligand, or was on Mo or a compound.", "In all 26 whole reactions that were checked against tabulated enthalpies (of metal halides, carbonyls and RuO₄), all four methods put the way from the gaseous precursor to the film too far uphill, by a mean 1.6 to 1.9 eV a molecule (47% to 57% of the mean size). Their spread doesn't show this error, and how it's shared among the steps is unknown.", "A random 75 early fragments were searched again, about three times as hard and from another seed. In rev-vdW-DF2 that found a state over 0.1 eV lower (3% of a mean formation energy) in 6 of them, by at most 0.8 eV. The larger ones among them had had about 50 to 65 starts on PET-MAD, where later ones have 112."], "adsorption_energy_eV": {"reaction": "HfBr3(g) → HfBr3*", "unpaired_electrons_in_the_gas": 1, "rev-vdW-DF2": -4.02, "r²SCAN+rVV10": -4.14, "optB88-vdW": -3.98, "RPBE": -2.55, "range": "1.59 eV, 43% of their mean size (0.16 eV without RPBE)", "signs": "agree"}, "formation_energy_eV": {"reaction": "Hf(solid) + 3 HBr(g) → HfBr3* + 1.5 H2(g)", "rev-vdW-DF2": -6.54, "r²SCAN+rVV10": -6.96, "optB88-vdW": -6.74, "RPBE": -5.29, "range": "1.67 eV, 26% of their mean size (0.42 eV without RPBE)", "signs": "agree"}, "desorption": {"about": "Whole, by detailed balance with an ideal gas, assuming that every collision sticks with no barrier, on 15 sites a nm². It may react sooner. The adsorbate's atoms vibrate harmonically on a rigid slab, with imaginary modes and those under 50 cm⁻¹ raised to that, which understates the entropy of what is loosely bound.", "°C": [200, 300, 400], "rev-vdW-DF2_zero_point_change_on_adsorbing_eV": 0.02, "free_energy_of_adsorption_at_10_Pa_eV": {"rev-vdW-DF2": [-2.59, -2.31, -2.03], "r²SCAN+rVV10": [-2.71, -2.43, -2.15], "optB88-vdW": [-2.55, -2.27, -1.99], "RPBE": [-1.12, -0.84, -0.56]}, "log10_rate_constant_per_s": {"rev-vdW-DF2": [-24.0, -16.8, -11.7], "r²SCAN+rVV10": [-25.3, -17.8, -12.6], "optB88-vdW": [-23.6, -16.4, -11.4], "RPBE": [-8.4, -3.8, -0.7], "range": [16.9, 14.0, 11.9], "range_without_RPBE": [1.7, 1.4, 1.2]}}, "in_rev-vdW-DF2": {"bonded": "Hf to 3 Hf and 2 Si; Br to 1 Hf (×3)", "bonds_to_the_slab_Å": {"Hf1–Si(s)": [2.63, 2.66], "Hf1–Hf(s)": [3.32, 3.43, 3.47], "Br2–Hf(s)": [2.78], "Br3–Hf(s)": [2.85], "Br4–Hf(s)": [3.1]}, "own_bonds_Å": {"Hf1–Br2": 2.61, "Hf1–Br3": 2.6, "Hf1–Br4": 2.58}, "bader_charge_e": -0.21, "bader_charges_e": {"Hf1": 1.65, "Br2": -0.62, "Br3": -0.62, "Br4": -0.62}, "work_function_eV": {"clean": 4.4, "with_it": 4.35}, "d_band_centre_of_the_bonded_atoms_when_clean_eV": 1.4, "largest_move_of_a_slab_atom_Å": 0.22, "wavenumbers_cm-1": "40 47 48 52 62 79 95 110 129 184 189 209", "poses_and_their_eV_above_it_on_the_structures_mesh": [["Hf to 3 Hf and 2 Si; Br to 1 Hf (×3)", 0.0], ["Hf to 3 Hf and 2 Si; Br to 1 Hf (×2)", 0.01], ["Hf to 3 Hf and 2 Si; Br to 1 Hf (×3)", 0.25], ["Hf to 3 Hf and 1 Si; Br to 1 Hf (×3)", 0.32]], "structure_Å": "Hf1 0.00 0.00 1.65; Br2 0.11 2.48 2.45; Br3 2.04 -1.36 2.51; Br4 -2.50 -0.12 2.27; Si(s) 0.47 0.27 -0.93; Hf(s) -2.24 0.27 -0.79; Hf(s) 2.26 -1.77 -0.30; Hf(s) -0.10 2.81 -0.31; Si(s) -0.50 -1.92 -0.12"}, "run_times": ["a search for a fragment's poses with the learned potential PET-MAD (52 atoms): 238 s on 16 vCPUs (Intel Xeon).", "relaxations with a learned potential, and not DFT (52 atoms): 13 s on one shared H100.", "rev-vdW-DF2 relaxation of a slab, 6 runs (48 to 52 atoms): 69 to 406 s each on 16 vCPUs (AMD EPYC, Intel Xeon).", "rev-vdW-DF2 single point on a slab, with a search for lower electronic states, 4 runs (48 to 52 atoms): 25 to 249 s each on 16 vCPUs (AMD EPYC, Intel Xeon).", "r²SCAN+rVV10 single point on a slab, with a search for lower electronic states, 2 runs (48 to 52 atoms): 90 to 271 s each on 16 vCPUs (AMD EPYC, Intel Xeon).", "optB88-vdW single point on a slab, with a search for lower electronic states, 2 runs (48 to 52 atoms): 43 to 50 s each on 16 vCPUs (AMD EPYC, Intel Xeon).", "RPBE single point on a slab, with a search for lower electronic states, 2 runs (48 to 52 atoms): 24 to 56 s each on 16 vCPUs (AMD EPYC, Intel Xeon).", "rev-vdW-DF2 force constants of an adsorbate by finite differences in the DFT code (52 atoms): 256 s on 16 vCPUs (AMD EPYC)."]}